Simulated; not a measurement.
{"formula": "Li2Y2PaS6", "space_group": "C2/m", "property": "electric field gradients and quadrupole couplings", "method": {"name": "r²SCAN", "program": "dft", "known_error": "In our tests on 74 crystals, none a known magnet or with a U, 83 quadrupole couplings lay typically 10% from the measured ones, but small ones can be far off, and in four salts with nearly degenerate d orbitals Fe's Mössbauer splittings were mostly 1.6 to 3 times too large."}, "notes": ["The gradients are for atoms at rest. Vzz is the tensor's principal value of largest size. A coupling is the size of eQVzz/h, for the isotope's tabulated quadrupole moment Q (Stone, IAEA, INDC(NDS)-0833, 2021). A site's number counts its element's sites in the structure's order.", "Spin–orbit coupling is left out, which can move the gradients at and beside Pa. In our tests it moved some heavy elements' by next to nothing, and Bi's in Bi₂Se₃ by over half.", "The gradients are those of the magnetic state, whose order, uneven filling of the orbitals or slight distortion can give a site a gradient or an asymmetry that the structure's symmetry forbids. Where it makes a site's atoms differ, the largest is given. An NQR line leaves out the hyperfine field of that order, which would split it.", "The remaining notes are on the crystal's structure and ground state.", "Few compounds of Pa have been made, so a missing competing phase is likelier than usual.", "A partly filled 5f shell has several states in r²SCAN, and a calculation can end in one that is up to 0.1 eV per atom above the lowest, with another gap and another ranking of the magnetic orders.", "r²SCAN puts the filled 5f levels of protactinium too high and the empty ones too low, so the real gap may be much wider than r²SCAN's.", "With spin–orbit coupling a gap in r²SCAN is usually too narrow, so it needn't be nearer the real one than the gap without.", "r²SCAN can choose the wrong magnetic order, or give one to a crystal that really has none."], "caution": "The crystal's structure or ground state is in some doubt; see the notes after the results.", "structure": {"cell": {"a": 6.891, "b": 11.912, "c": 6.556, "beta": 110.35}, "sites": [["Li", "4g", 0, 0.1719, 0], ["Y", "4h", 0, 0.3354, 0.5], ["Pa", "2c", 0, 0, 0.5], ["S", "4i", 0.2453, 0, 0.2558], ["S", "8j", 0.2425, 0.1696, 0.7437]], "relaxed_in": "r²SCAN", "starting_structure": "a calculated one from the Alexandria database"}, "values": {"sites": {"Li": {"Vzz_1e21_V_per_m2": 0.023, "asymmetry": 0.36, "Vzz_axis": "at 52° to its shortest bond (to S)", "isotope": "7Li", "quadrupole_coupling_size_MHz": 0.023, "highest_NQR_line_MHz": 0.012}, "Y": {"Vzz_1e21_V_per_m2": 3.11, "asymmetry": 0.29}, "Pa": {"Vzz_1e21_V_per_m2": null}, "S1": {"Vzz_1e21_V_per_m2": -2.84, "asymmetry": 0.16, "isotope": "33S", "quadrupole_coupling_size_MHz": 4.76, "highest_NQR_line_MHz": 2.39}, "S2": {"Vzz_1e21_V_per_m2": 1.5, "asymmetry": 0.58, "isotope": "33S", "quadrupole_coupling_size_MHz": 2.51, "highest_NQR_line_MHz": 1.33}}}, "ground_state": {"method": "r²SCAN", "program": "dft", "energy_above_hull_meV_per_atom": 33, "magnetic_order": "ferromagnetic", "kind_of_order_is_decided_in_this_method": false}, "notes_on_the_results": {"notes": ["In 10²¹ V/m², Vzz comes out as +16.0 (asymmetry 0.72) at Pa. That isn't given as a value, since the f shell may be partly filled, and this calculation can't be relied on for which of its orbitals are filled.", "The remaining notes are on the crystal's structure and ground state.", "The ground state's moments on protactinium are the spins alone, without the orbital moments that spin–orbit coupling brings. The real moments on protactinium, and their order, may be quite different, or they may vanish.", "The magnetic order is undecided, since the lowest states are too close to rank with confidence.", "The gap depends on the order: in r²SCAN and on the same k-points, another state, with opposed spins and no net moment, has a gap that is 0.06 eV wider."]}, "run_times": {"this_property": ["r²SCAN single point with electric field gradients (11 atoms, 192 k-points, spin-polarised): 29 s on 16 vCPUs (Intel Xeon)."]}}